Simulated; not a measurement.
{"formula": "LaScSe3", "space_group": "Pnma", "property": "lattice thermal conductivity", "of": {"temperature_K": 600}, "method": {"name": "the phonons' Boltzmann equation with three-phonon, four-phonon and isotope scattering, and wave-like tunnelling between branches, on forces from r²SCAN+rVV10", "program": "The DFT code, phono3py 4.13 and FourPhonon 1.3, with our own scripts for the force constants", "known_error": "In our test of r²SCAN near 300 K on 7 crystals with such strongly damped phonons, it was typically a factor of 1.4 from the measured value, and mostly too low."}, "notes": ["La and Sc are ordered here on sites with like surroundings, over which a real sample may mix them at random. The conductivity is the ordered model's. Scattering by disorder is left out, so the disordered alloy's may be several times lower, above all where it mixes unlike masses.", "The conductivity is a mean over directions, for the perfect lattice as it is at 0 K, whether or not that survives to this temperature.", "The force constants were fitted to the forces in 70 randomly displaced supercells, without the long-range forces of Born charges, for which the crystal's gap in r²SCAN+rVV10 is too narrow.", "The strongest bonds set the cubic forces' share, which says little of a loosely held atom.", "The carriers' medians are weighted by the heat that each mode carries, and that of the free path needn't be the product of the other two. These medians follow whichever modes still carry the heat, so more scattering can raise them.", "Branches are counted from the lowest at each wavevector.", "The phonons' mesh has 273 wavevectors, and a listed mode's share of the heat is that of all its equivalent wavevectors together. The modes nearest Γ also stand for the longer waves that the mesh misses, so their shares, and those of the lowest frequencies, depend on the mesh. The four-phonon rates are sampled at random, so the lifetime and share of a mode that is scattered mostly that way can be far off.", "Tunnelling between branches is in the conductivity, and is left out of the shares of the heat and of the medians.", "An element's sites are numbered in the order in which the structure lists them.", "Wavevectors q are in the reciprocal axes of the conventional cell."], "caution": "Some of these results are doubtful; see the notes after them.", "structure": {"cell": {"a": 8.43, "b": 4.096, "c": 14.088}, "sites": [["La", "4c", 0.0862, 0.25, 0.1735], ["Sc", "4c", 0.3401, 0.25, 0.9469], ["Se", "4c", 0.19, 0.25, 0.784], ["Se", "4c", 0.3433, 0.25, 0.514], ["Se", "4c", 0.4784, 0.25, 0.1152]], "relaxed_in": "r²SCAN+rVV10", "starting_structure": "a calculated one from the Alexandria database"}, "values": {"conductivity_W_per_m_K": 0.92, "conductivity_by_axis_W_per_m_K": {"a": 0.73, "b": 1.3, "c": 0.72}, "isotopically_pure_conductivity_W_per_m_K": 0.92, "conductivity_in_100_nm_grains_W_per_m_K": 0.85, "conductivity_by_axis_within_one_100_nm_grain_W_per_m_K": {"a": 0.69, "b": 1.2, "c": 0.68}, "frequency_below_which_heat_is_carried_in_100_nm_grains_cm-1": {"50%": 60, "90%": 159}, "percent_of_heat_by_the_lowest_three_branches_in_100_nm_grains": 37, "lattice_thermal_diffusivity_mm2_per_s": 0.55, "isochoric_heat_capacity_MJ_per_m3_K": 1.68, "heat_carriers": {"median_free_path_nm": 4.2, "median_speed_km_per_s": 1.9, "median_lifetime_ps": 2.1, "percent_of_heat_capacity_that_carries_half_the_heat": 1.8}, "frequency_below_which_heat_is_carried_cm-1": {"50%": 54, "90%": 152}, "percent_of_heat_by_frequency_cm-1": {"0 to 25": 14, "25 to 50": 31, "50 to 75": 18, "75 to 100": 14, "100 to 125": 7, "125 to 150": 6, "150 to 175": 3, "175 to 200": 1, "200 to 225": 2, "over 225": 4}, "percent_of_heat_by_branch": {"1": 16, "2": 14, "3": 12, "4": 8, "5": 8, "6": 2, "7 to 60": 40}, "modes_that_carry_the_most_heat": [{"branch": 3, "at": "q = (0, 1/13, 0)", "equivalent_wavevectors": 2, "frequency_cm-1": 29, "speed_km_per_s": 4.5, "lifetime_ps": 13, "percent_of_heat": 4.4}, {"branch": 5, "at": "q = (0, 1/13, 1/3)", "equivalent_wavevectors": 4, "frequency_cm-1": 48, "speed_km_per_s": 4.1, "lifetime_ps": 4.5, "percent_of_heat": 2.6}, {"branch": 1, "at": "q = (0, 1/13, 0)", "equivalent_wavevectors": 2, "frequency_cm-1": 17, "speed_km_per_s": 2.8, "lifetime_ps": 19, "percent_of_heat": 2.4}, {"branch": 3, "at": "q = (1/7, 1/13, 0)", "equivalent_wavevectors": 4, "frequency_cm-1": 40, "speed_km_per_s": 4.3, "lifetime_ps": 4.0, "percent_of_heat": 2.1}, {"branch": 5, "at": "q = (1/7, 1/13, 1/3)", "equivalent_wavevectors": 8, "frequency_cm-1": 52, "speed_km_per_s": 3.3, "lifetime_ps": 3.2, "percent_of_heat": 2.0}, {"branch": 2, "at": "q = (0, 0, 1/3)", "equivalent_wavevectors": 2, "frequency_cm-1": 22, "speed_km_per_s": 2.7, "lifetime_ps": 12, "percent_of_heat": 2.0}, {"branch": 2, "at": "q = (1/7, 0, 1/3)", "equivalent_wavevectors": 4, "frequency_cm-1": 28, "speed_km_per_s": 2.7, "lifetime_ps": 6.7, "percent_of_heat": 1.8}, {"branch": 3, "at": "q = (1/7, 0, 0)", "equivalent_wavevectors": 2, "frequency_cm-1": 22, "speed_km_per_s": 3.8, "lifetime_ps": 7.4, "percent_of_heat": 1.5}], "heat_capacity_weighted_anharmonic_linewidth_percent_of_frequency": 4.0, "cubic_forces_at_classical_thermal_displacements_percent_of_harmonic": 24, "four_phonon_percent_of_heat_carrying_phonons_scattering": 15, "tunnelling_percent_of_conductivity": 30}, "ground_state": {"method": "r²SCAN+rVV10", "program": "dft", "energy_above_hull_meV_per_atom": 21, "magnetic_order": "none"}, "notes_on_the_results": {"notes": ["The conductivity would be 14% higher without four-phonon scattering, and 1% lower in the relaxation-time approximation.", "Our own correction for the longest sound waves, which phono3py's mesh samples poorly, gives 8% of the conductivity.", "The grains' walls are taken to scatter every phonon. The conductivity in grains includes 0.28 W/(m K) of tunnelling, which was calculated again with the walls' scattering added to the modes' widths. The values by axis within one grain include tunnelling.", "Tunnelling isn't calculated again for the mean values without four-phonon scattering and with one isotope of each element, but is held at 0.28 W/(m K).", "By the fitted force constants, the lowest optical mode at Γ is 44 cm⁻¹, moving the atoms mostly along a, with 67% of its kinetic energy on La and 31% on Se (21% on Se1); and the lowest mode of the waves that double the cell, at q = (0, 0, 1/2), is 27 cm⁻¹, moving the atoms mostly along a, with 51% of its kinetic energy on Se (19% on Se1 and 17% on Se2) and 41% on La. Under 40 cm⁻¹ the fit can be off by tens of cm⁻¹, and can hide a weak instability. A mode can be low because its atoms are heavy, so these shares needn't show which atom is held most loosely.", "At 600 K its phonons are strongly damped. Heat then also shifts their frequencies, which is left out, and can change the value by a third or more.", "A separate calculation of its harmonic spectrum, by frozen waves, found no imaginary mode at its own wavevectors.", "The remaining notes are on the crystal's structure and ground state.", "The crystal lies 21 meV per atom above another structure of this formula, one from our own calculations in space group Pnma too but with its atoms arranged differently.", "In r²SCAN+rVV10, a gap as narrow as this crystal's is often half the real one, or less."]}, "run_times": {"this_property": ["Drawing of randomly displaced supercells: 1 s on 4 vCPUs (Intel Xeon).", "r²SCAN+rVV10 single point, 74 runs: from 28 s (60 atoms, 12 k-points) to 2.4 min (100 atoms, 24 k-points) on 16 vCPUs (AMD EPYC), summing to 98 min.", "phono3py and FourPhonon, phonon Boltzmann transport with three-phonon scattering and randomly sampled four-phonon processes, after a fit of force constants to given forces (20 atoms, 273 three-phonon q-points): 5.0 min on 16 vCPUs (AMD EPYC).", "Together these used 28 vCPU-hours."]}}